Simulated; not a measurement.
{"material": "Al(001) on LiYF₄(112) (scheelite structure)", "family": "metal films on oxides and halides", "design": {"metal": "Al(001)", "substrate": "LiYF4(112)"}, "interface": "Al(001) on LiYF₄(112) (scheelite structure)", "metal_structure": "fcc", "model": "A clean film on a clean face, at 0 K. It is strained to a common cell with at least six of its atoms to a layer, and never to a smaller one or a multiple of that, even where the two lattices match, so it usually meets the face at many different sites. The work of adhesion is the work to part them, or twice the metal's surface energy if that is less. The contact angle follows from it by the Young–Dupré equation.", "method": "r²SCAN+rVV10 with PAW at 450 eV, in the DFT code. The learned potential PET-MAD searched for the face's reconstruction and the film's placing, and DFT relaxed the lowest that it found, with the ceramic's lower half held and the film's outer layers rigid. There is no dipole correction. Each material's crystal and surface energy, and an insulator's band edges, were calculated once beforehand, and aren't among this design's timed runs.", "check_against_measurements": {"summary": "The work of adhesion was compared with published wetting, mostly read at second hand (Harding 1970, Ogino 1973, Li 1992, Gladkikh 2015, and others). Nearly all is of liquid drops, whose works were divided by 0.78, the median ratio of the liquids' measured tensions to the calculated surface energies. On 46 pairs, changes were 0.73 J/m² off, against 0.84 for predicting none, but changes of substrate alone were no better than predicting none, and Fe, Co and Ni on silica came out about 1 J/m² too low. So the least change is supported only for a change of metal. A single contact angle, fitted to all pairs, does better, at 0.60. Pairs that reacted in the laboratory were left out, though some are allowed here, such as Ti on MgO. The angle was not scored, and the height and the barrier are unchecked. Three pairs that were found later, on Y₂O₃ and BaTiO₃, were missed by 0.4 to 0.6 J/m², and leave those figures nearly as they are. Only 16 of the listed crystals were compared, so the rest are unchecked, as are films of Sb, Bi and compounds.", "properties": {"work of adhesion": {"bar": "missed, with an error in a change of 0.73 J/m² where at most 0.45 was allowed, and 73% of signs right where 80% were needed", "least_change_taken_as_resolved": "0.8 J/m²"}}, "failed": {"a work of adhesion's change between two substrates": "an error in a change of 0.68 J/m², against a bar of 0.45 and 0.60 for predicting no change"}}, "work_of_adhesion_J_per_m2": 0.33, "work_to_part_J_per_m2": 0.33, "work_to_part_before_sides_relax_J_per_m2": 0.72, "work_to_part_by_PET_MAD_J_per_m2": 0.27, "given_back_as_sides_relax_J_per_m2": {"film": 0.16, "ceramic": 0.23}, "contact_angle_degrees": 137, "metal_surface_energy_J_per_m2": 1.2, "ceramic_surface_energy_mean_of_both_faces_J_per_m2": 0.75, "first_layer_above_highest_ceramic_atom_angstrom": 2.27, "first_layer_to_nearest_ceramic_atom": {"Al–F": {"least_angstrom": 1.91, "mean_angstrom": 2.93, "film_atoms": 12, "film_atoms_near_the_least": 3, "near_means_within_angstrom": 0.35}, "Al–Li": {"least_angstrom": 3.24, "mean_angstrom": 3.89, "film_atoms": 12, "film_atoms_near_the_least": 5, "near_means_within_angstrom": 0.35}, "Al–Y": {"least_angstrom": 3.48, "mean_angstrom": 3.91, "film_atoms": 12, "film_atoms_near_the_least": 7, "near_means_within_angstrom": 0.35}}, "in_the_top_angstrom_of_a_cell_of_the_bare_face": "4 F", "area_angstrom2": 93.8, "film_principal_strains": [0.0465, -0.0609], "angle_as_laid_between_film_shortest_in_plane_bond_and_face_shortest_repeat_degrees": 24.2, "k_mesh": [4, 2, 1], "electron_barrier_with_HSE06_edges_eV": 3.4, "ceramic_HSE06_gap_on_its_mesh_eV": 10.41, "barrier_range_over_the_middle_atoms_eV": 0.57, "barrier_definition": "The bulk's HSE06 conduction edge, lined up on the electrostatic potential at the slab's middle atoms, less the slab's r²SCAN+rVV10 Fermi level. The range is the span of those atoms' line-ups. That span is between single sites of a thin, relaxed slab, and isn't the mean's error. In 173 test designs the innermost atoms alone moved the mean by at most about 0.25 eV.", "bulk_HSE06_and_r2SCAN_edges_seconds_on_16_CPUs": 134, "crystals": ["LiYF₄ is indexed in I41/a, with a = 5.135 Å, c = 10.692 Å, as DFT relaxed it. It started from the Crystallography Open Database's entry 2001129, which PET-MAD relaxed first."], "structure_relaxed_by_PET_MAD": {"cell_angstrom": [[0.0, 6.462, 0.0], [-14.523, 0.0, 0.0], [0.0, 0.0, 27.867]], "elements": ["F", "F", "F", "F", "F", "F", "F", "F", "Li", "Li", "Li", "Li", "Y", "Y", "Y", "Y", "F", "F", "F", "F", "F", "F", "F", "F", "F", "F", "F", "F", "F", "F", "F", "F", "Li", "Li", "Li", "Li", "Y", "Y", "Y", "Y", "F", "F", "F", "F", "F", "F", "F", "F", "F", "F", "F", "F", "F", "F", "F", "F", "Li", "Li", "Li", "Li", "Y", "Y", "Y", "Y", "F", "F", "F", "F", "F", "F", "F", "F", "Al", "Al", "Al", "Al", "Al", "Al", "Al", "Al", "Al", "Al", "Al", "Al", "Al", "Al", "Al", "Al", "Al", "Al", "Al", "Al", "Al", "Al", "Al", "Al", "Al", "Al", "Al", "Al", "Al", "Al", "Al", "Al", "Al", "Al", "Al", "Al", "Al", "Al", "Al", "Al", "Al", "Al", "Al", "Al", "Al", "Al", "Al", "Al"], "positions_angstrom": [[-1.198, 0.809, 5.5], [-8.459, 0.809, 5.5], [-5.635, 1.029, 5.938], [-12.896, 1.029, 5.938], [-3.721, 5.167, 5.834], [-10.982, 5.167, 5.834], [-7.106, 4.51, 6.214], [-14.367, 4.51, 6.214], [-5.363, 5.692, 6.499], [-12.624, 5.692, 6.499], [-3.734, 2.269, 6.659], [-10.995, 2.269, 6.659], [-1.832, 5.529, 6.69], [-9.093, 5.529, 6.69], [-14.495, 2.245, 6.705], [-7.234, 2.245, 6.705], [-2.033, 3.228, 6.669], [-9.295, 3.228, 6.669], [-5.236, 2.961, 7.533], [-12.498, 2.961, 7.533], [-3.098, 0.779, 7.56], [-10.359, 0.779, 7.56], [-0.351, 0.409, 7.892], [-7.612, 0.409, 7.892], [-5.026, 5.452, 8.483], [-12.287, 5.452, 8.483], [-2.23, 5.169, 8.842], [-9.491, 5.169, 8.842], [-0.229, 3.07, 8.804], [-7.491, 3.07, 8.804], [-3.422, 2.619, 9.544], [-10.683, 2.619, 9.544], [-1.815, 3.574, 9.684], [-9.077, 3.574, 9.684], [0.0, 0.343, 9.683], [-7.261, 0.343, 9.683], [-5.446, 3.574, 9.684], [-12.707, 3.574, 9.684], [-3.631, 0.343, 9.683], [-10.892, 0.343, 9.683], [-5.655, 1.301, 9.852], [-12.923, 1.305, 9.977], [-1.602, 0.8, 10.619], [-8.852, 0.796, 10.638], [-6.906, 5.167, 10.53], [-14.093, 5.187, 10.578], [-4.09, 4.922, 10.917], [-11.32, 4.971, 10.902], [-1.37, 3.392, 11.497], [-8.826, 3.419, 11.559], [-5.975, 3.13, 11.829], [-13.063, 3.206, 11.922], [-3.886, 0.873, 11.916], [-11.07, 1.092, 11.949], [-6.996, 0.543, 12.712], [-14.316, 0.555, 12.701], [-5.301, 1.702, 12.805], [-12.767, 1.498, 12.488], [-3.62, 4.677, 12.744], [-10.822, 4.651, 12.666], [-1.889, 1.544, 12.727], [-9.04, 1.52, 12.773], [-14.514, 4.758, 12.714], [-7.304, 4.753, 12.64], [-2.002, 5.692, 13.004], [-9.287, 5.716, 12.966], [-5.361, 5.021, 13.764], [-12.387, 5.268, 13.634], [-3.448, 2.932, 13.326], [-10.437, 3.11, 13.787], [-0.548, 2.966, 13.821], [-7.712, 2.944, 13.818], [-7.132, 7.371, 16.147], [-5.558, 5.068, 15.644], [-4.89, 9.001, 16.302], [-9.891, 7.034, 16.185], [-8.228, 11.139, 16.315], [-12.841, 8.161, 16.196], [-12.125, 5.55, 15.506], [-10.579, 9.727, 15.705], [-15.568, 7.707, 16.324], [-14.59, 5.067, 16.349], [-18.0, 6.59, 16.277], [-16.965, 10.294, 16.327], [-6.577, 9.972, 18.286], [-5.352, 7.253, 18.351], [-4.175, 4.614, 18.31], [-8.963, 8.935, 18.039], [-7.807, 6.233, 18.463], [-12.568, 10.443, 17.991], [-11.357, 7.816, 18.402], [-10.237, 5.138, 18.251], [-15.009, 9.508, 18.317], [-13.808, 6.759, 18.377], [-17.459, 8.408, 18.336], [-16.294, 5.756, 18.353], [-7.166, 8.103, 20.373], [-5.956, 5.41, 20.373], [-4.746, 9.18, 20.373], [-9.587, 7.026, 20.373], [-8.376, 10.796, 20.373], [-13.217, 8.642, 20.373], [-12.007, 5.949, 20.373], [-10.797, 9.719, 20.373], [-15.638, 7.564, 20.373], [-14.428, 4.872, 20.373], [-18.058, 6.487, 20.373], [-16.848, 10.257, 20.373], [-6.561, 9.988, 22.367], [-5.351, 7.295, 22.367], [-4.141, 4.603, 22.367], [-8.982, 8.911, 22.367], [-7.771, 6.218, 22.367], [-12.612, 10.526, 22.367], [-11.402, 7.834, 22.367], [-10.192, 5.141, 22.367], [-15.033, 9.449, 22.367], [-13.822, 6.757, 22.367], [-17.453, 8.372, 22.367], [-16.243, 5.68, 22.367]]}, "structure_relaxed_by_DFT": {"cell_angstrom": [[0.0, 6.462, 0.0], [-14.523, 0.0, 0.0], [0.0, 0.0, 27.867]], "elements": ["F", "F", "F", "F", "F", "F", "F", "F", "Li", "Li", "Li", "Li", "Y", "Y", "Y", "Y", "F", "F", "F", "F", "F", "F", "F", "F", "F", "F", "F", "F", "F", "F", "F", "F", "Li", "Li", "Li", "Li", "Y", "Y", "Y", "Y", "F", "F", "F", "F", "F", "F", "F", "F", "F", "F", "F", "F", "F", "F", "F", "F", "Li", "Li", "Li", "Li", "Y", "Y", "Y", "Y", "F", "F", "F", "F", "F", "F", "F", "F", "Al", "Al", "Al", "Al", "Al", "Al", "Al", "Al", "Al", "Al", "Al", "Al", "Al", "Al", "Al", "Al", "Al", "Al", "Al", "Al", "Al", "Al", "Al", "Al", "Al", "Al", "Al", "Al", "Al", "Al", "Al", "Al", "Al", "Al", "Al", "Al", "Al", "Al", "Al", "Al", "Al", "Al", "Al", "Al", "Al", "Al", "Al", "Al"], "positions_angstrom": [[-1.198, 0.809, 5.5], [-8.459, 0.809, 5.5], [-5.635, 1.029, 5.938], [-12.896, 1.029, 5.938], [-3.721, 5.167, 5.834], [-10.982, 5.167, 5.834], [-7.106, 4.51, 6.214], [-14.367, 4.51, 6.214], [-5.363, 5.692, 6.499], [-12.624, 5.692, 6.499], [-3.734, 2.269, 6.659], [-10.995, 2.269, 6.659], [-1.832, 5.529, 6.69], [-9.093, 5.529, 6.69], [-14.495, 2.245, 6.705], [-7.234, 2.245, 6.705], [-2.033, 3.228, 6.669], [-9.295, 3.228, 6.669], [-5.236, 2.961, 7.533], [-12.498, 2.961, 7.533], [-3.098, 0.779, 7.56], [-10.359, 0.779, 7.56], [-0.351, 0.409, 7.892], [-7.612, 0.409, 7.892], [-5.026, 5.452, 8.483], [-12.287, 5.452, 8.483], [-2.23, 5.169, 8.842], [-9.491, 5.169, 8.842], [-0.229, 3.07, 8.804], [-7.491, 3.07, 8.804], [-3.422, 2.619, 9.544], [-10.683, 2.619, 9.544], [-1.815, 3.574, 9.684], [-9.077, 3.574, 9.684], [0.0, 0.343, 9.683], [-7.261, 0.343, 9.683], [-5.446, 3.574, 9.684], [-12.707, 3.574, 9.684], [-3.631, 0.343, 9.683], [-10.892, 0.343, 9.683], [-5.653, 1.306, 9.788], [-12.921, 1.314, 9.875], [-1.612, 0.824, 10.548], [-8.866, 0.81, 10.574], [-6.904, 5.16, 10.497], [-14.07, 5.19, 10.546], [-4.084, 4.93, 10.885], [-11.299, 4.968, 10.863], [-1.309, 3.392, 11.444], [-8.799, 3.404, 11.518], [-5.951, 3.142, 11.793], [-13.011, 3.224, 11.895], [-3.885, 0.874, 11.874], [-11.089, 1.101, 11.892], [-7.006, 0.548, 12.613], [-14.297, 0.582, 12.579], [-5.285, 1.733, 12.821], [-12.74, 1.55, 12.627], [-3.638, 4.737, 12.758], [-10.846, 4.678, 12.655], [-1.859, 1.565, 12.697], [-9.052, 1.522, 12.759], [-14.48, 4.782, 12.714], [-7.308, 4.758, 12.632], [-1.973, 5.714, 12.888], [-9.288, 5.728, 12.848], [-5.385, 5.03, 13.75], [-12.369, 5.386, 13.573], [-3.422, 2.968, 13.198], [-10.448, 3.12, 13.714], [-0.463, 2.943, 13.733], [-7.68, 2.926, 13.75], [-7.126, 7.471, 16.083], [-5.594, 5.054, 15.646], [-4.829, 8.941, 16.166], [-9.845, 7.069, 16.087], [-8.261, 11.134, 16.191], [-12.914, 8.304, 16.119], [-12.128, 5.622, 15.473], [-10.607, 9.763, 15.636], [-15.575, 7.635, 16.198], [-14.571, 4.961, 16.23], [-17.969, 6.508, 16.184], [-16.976, 10.266, 16.21], [-6.574, 9.947, 18.085], [-5.36, 7.201, 18.202], [-4.167, 4.574, 18.188], [-8.993, 8.969, 17.984], [-7.823, 6.218, 18.324], [-12.579, 10.45, 17.985], [-11.368, 7.806, 18.249], [-10.251, 5.147, 18.106], [-15.011, 9.448, 18.144], [-13.795, 6.714, 18.209], [-17.465, 8.364, 18.194], [-16.268, 5.7, 18.219], [-7.175, 8.081, 20.212], [-5.965, 5.388, 20.212], [-4.754, 9.158, 20.212], [-9.595, 7.004, 20.212], [-8.385, 10.773, 20.212], [-13.226, 8.619, 20.212], [-12.016, 5.927, 20.212], [-10.805, 9.696, 20.212], [-15.646, 7.542, 20.212], [-14.436, 4.85, 20.212], [-18.067, 6.465, 20.212], [-16.856, 10.235, 20.212], [-6.57, 9.966, 22.207], [-5.359, 7.273, 22.207], [-4.149, 4.58, 22.207], [-8.99, 8.889, 22.207], [-7.78, 6.196, 22.207], [-12.621, 10.504, 22.207], [-11.41, 7.812, 22.207], [-10.2, 5.119, 22.207], [-15.041, 9.427, 22.207], [-13.831, 6.734, 22.207], [-17.462, 8.35, 22.207], [-16.251, 5.658, 22.207]]}, "run_times": ["search of a film's placings with PET-MAD (120 atoms): 114 s on 16 vCPUs (AMD EPYC).", "r²SCAN+rVV10 relaxation of a slab, 5 runs (48 to 120 atoms): 48 to 305 s each on 16 vCPUs (AMD EPYC, Intel Xeon).", "r²SCAN+rVV10 levels of a slab (120 atoms): 45 s on 16 vCPUs (AMD EPYC)."]}